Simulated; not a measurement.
{"formula": "Lu3Rh9Sn3Si2", "space_group": "P-62m", "property": "Mössbauer parameters", "of": {"nucleus": "119Sn"}, "method": {"name": "r²SCAN", "program": "dft", "known_error": "In our tests its isomer shifts missed 27 measured ones by 0.12 mm/s on average, and its splittings were typically a quarter off, and too large for tin(II)."}, "notes": ["The parameters are for atoms at rest. Velocities are for the γ ray of 23.87 keV. The splitting has the sign of eQVzz, for the excited level's tabulated quadrupole moment Q of −132 mb (Stone, IAEA, INDC(NDS)-0833, 2021).", "The isomer shift is against CaSnO₃ or SnO₂, from the density at the nucleus by a straight line that is fitted to the measured shifts of 27 sites. How well it ranks similar crystals hasn't been tested.", "Spin–orbit coupling is left out, which can move the gradients at and beside Lu and Sn. In our tests it moved some heavy elements' by next to nothing, and Bi's in Bi₂Se₃ by over half.", "Where the asymmetry is near 1, the signs and Vzz's axis say little."], "values": {"sites": {"Sn": {"isomer_shift_mm_per_s": 1.42, "quadrupole_splitting_mm_per_s": -0.31, "Vzz_1e21_V_per_m2": 3.26, "asymmetry": 0.93, "Vzz_axis": "along c"}}}, "structure": {"cell": {"a": 9.672, "c": 3.466}, "sites": [["Lu", "3f", 0.4006, 0, 0], ["Rh", "3g", 0.1668, 0, 0.5], ["Rh", "6k", 0.1838, 0.7011, 0.5], ["Sn", "3f", 0.7606, 0, 0], ["Si", "2c", "1/3", "2/3", 0]], "relaxed_in": "r²SCAN", "starting_structure": "a calculated one from the Open Quantum Materials Database"}, "ground_state": {"method": "r²SCAN", "program": "dft", "energy_above_hull_meV_per_atom": 0, "magnetic_order": "none"}, "notes_on_the_results": {"notes": ["By Löwdin's projections, Sn's valence shell holds 1.26 s and 2.76 p electrons, of which the p orbital along the axis of Vzz holds 0.86 electrons, and the two across it 0.95 each on average. These counts move charge from anions to cations, so they compare only between sites with like neighbours, and to about 0.03 electron. In our tests an imbalance of under 0.2 electron followed the gradient poorly. In a few test crystals an s electron was worth about +3.6 mm/s of shift, and a p electron −0.4."]}, "run_times": {"this_property": ["r²SCAN single point with electric field gradients (17 atoms, 882 k-points): 43 s on 16 vCPUs (AMD EPYC).", "r²SCAN single point with electric field gradients (17 atoms, 350 k-points): 2.2 min on 4 vCPUs (AMD EPYC).", "r²SCAN single point (17 atoms, 350 k-points): 2.9 min on 4 vCPUs (AMD EPYC).", "Together these used 32 vCPU-minutes."]}}